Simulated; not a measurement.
{"material": "amorphous Sb₃₉Se₂₈S₁₉Te₁₄", "nominal_atomic_percent": {"S": 19.0, "Sb": 39.0, "Se": 28.0, "Te": 14.0}, "how_its_cells_were_made": "A learned potential (a NEP) cooled 6 melts of about 100 atoms (starting temperature 1200 K) at 0.7 to 2.1 K/ps, under 0.3 GPa, and another, PET-MAD, annealed them. VASP, in r²SCAN+rVV10 without spin, then relaxed each glass's atoms and volume at 0 K. The melts were cooled under a load, which was chosen to bring six trial glasses near their measured densities. So fast a quench leaves more disorder than a real glass has, and the composition may really crystallise or unmix.", "cell": "Number 3 of 6. One cell's values scatter about the glass's.", "atoms_in_the_cell": {"S": 19, "Sb": 38, "Se": 28, "Te": 14}, "structure": {"method": "A learned potential's quench, last relaxed in r²SCAN+rVV10 by our DFT code.", "cubic_cell_side_angstrom": 14.435, "positions_angstrom": {"S": [[0.56, 2.83, 4.24], [14.23, 12.28, 2.99], [4.26, 8.51, 14.05], [14.02, 10.24, 14.41], [7.74, 11.53, 6.09], [7.53, 2.24, 1.98], [13.6, 0.69, 11.2], [3.58, 2.51, 7.74], [8.9, 0.31, 13.9], [13.79, 11.51, 10.91], [9.41, 3.83, 13.63], [13.9, 6.81, 12.45], [12.23, 4.85, 4.47], [2.97, 12.23, 0.75], [5.73, 1.27, 4.92], [11.97, 4.1, 11.13], [10.33, 12.36, 3.79], [12.13, 0.69, 3.66], [8.55, 5.02, 9.29]], "Sb": [[13.28, 7.99, 0.5], [12.44, 11.29, 1.56], [4.8, 13.35, 4.96], [14.1, 0.2, 2.23], [8.99, 11.27, 0.87], [12.53, 13.31, 9.87], [4.41, 9.18, 11.51], [7.06, 2.05, 13.97], [0.88, 5.24, 13.81], [11.5, 5.99, 12.6], [8.11, 12.34, 8.47], [9.74, 10.1, 4.66], [8.51, 13.86, 11.65], [13.05, 2.9, 5.76], [1.3, 9.29, 3.94], [13.46, 8.5, 6.85], [8.78, 0.65, 5.64], [0.36, 13.68, 12.83], [3.55, 1.7, 12.36], [4.61, 5.05, 11.4], [10.45, 3.78, 8.32], [4.61, 0.05, 8.91], [11.12, 2.23, 12.61], [3.68, 2.58, 5.16], [12.27, 13.12, 5.14], [4.91, 10.93, 1.55], [1.34, 2.17, 8.87], [1.39, 10.79, 9.45], [3.86, 14.41, 1.49], [6.66, 8.14, 0.06], [6.57, 3.89, 8.24], [9.71, 7.68, 8.23], [2.3, 6.96, 8.81], [14.33, 4.98, 3.19], [9.13, 9.31, 11.86], [6.4, 9.47, 6.88], [4.03, 6.09, 3.38], [9.75, 3.3, 1.62]], "Se": [[2.89, 13.06, 7.34], [0.02, 8.41, 9.34], [2.32, 10.65, 11.87], [12.72, 13.92, 0.1], [11.28, 9.8, 7.58], [2.23, 3.91, 10.91], [5.2, 4.78, 5.26], [7.5, 0.49, 7.89], [6.06, 13.19, 2.48], [2.59, 14.14, 3.95], [1.53, 1.33, 14.01], [14.32, 4.08, 7.81], [5.69, 12.03, 9.37], [2.73, 14.23, 10.74], [7.65, 9.5, 9.23], [7.89, 9.82, 2.77], [2.79, 7.1, 11.47], [5.37, 14.42, 13.47], [0.45, 10.54, 6.11], [10.13, 9.12, 14.31], [11.18, 7.98, 10.82], [11.68, 5.99, 7.69], [4.37, 3.81, 14.39], [10.86, 14.33, 7.01], [1.28, 7.24, 1.06], [3.62, 9.14, 8.54], [5.21, 5.99, 9.03], [9.92, 1.34, 10.47]], "Te": [[10.75, 12.17, 11.85], [4.12, 9.93, 4.24], [12.38, 8.9, 3.32], [0.58, 14.19, 7.18], [9.2, 3.43, 5.72], [13.11, 3.99, 0.66], [7.47, 6.92, 12.14], [6.98, 11.27, 13.34], [1.68, 6.77, 5.23], [9.1, 5.93, 2.45], [6.15, 2.43, 10.66], [8.02, 7.44, 5.79], [6.54, 5.58, 1.42], [2.91, 3.7, 2.1]]}}, "density": {"method": "The volume that VASP's r²SCAN+rVV10 gave after the learned potential's quench.", "known_error": "It was about 4% under the measured density in 32 chalcogenide glasses and films.", "g_per_cm3": 5.1}, "thermal_conductivity": {"method": "Calculated by the harmonic theory of Allen and Feldman, in r²SCAN+rVV10 without spin, by our plane-wave PAW DFT code. That relaxed the cell's atoms again at its volume, to 0.003 eV/Å, and found its force constants by perturbation theory, at 300 eV and Γ. They were interpolated to 4×4×4 wavevectors. The long-ranged forces of the Born charges are left out in this cell, where the filled and empty levels at that k-point, which may be a defect's, lie within 0.5 eV, and the levels there are smeared by 0.05 eV. A mode's diffusivity sums its couplings to the others by the heat flux, and we gave that sum's delta function a Gaussian's standard deviation of 0.35 meV, which is four spacings of the lower half of the modes. The modes have Bose–Einstein statistics, and the structure is frozen at every temperature. Anharmonicity, the long free paths of sound waves, any electrons' heat and a film's interfaces are left out.", "known_error": "It usually reads low, and it failed its check on changes. For about 35 chalcogenide glasses and films at room temperature, it gave a median of about 0.75 of the measured value, and 0.6 to 1.15 for eight in ten. Most bulk selenides read about 0.7, as did Ge₂Sb₂Te₅, the best-measured film, while one laboratory's films and two Te-rich glasses mostly read high. It followed the changes among bulk Ge–Ga–Se glasses, but among like tellurides it did worse than assuming none. Other temperatures are unchecked, and many such glasses soften or crystallise below 600 K.", "at_300_k_w_per_m_k": 0.172, "along_x_y_and_z_at_300_k_w_per_m_k": [0.171, 0.17, 0.175], "by_temperature_w_per_m_k": {"100 K": 0.157, "150 K": 0.166, "200 K": 0.169, "250 K": 0.171, "300 K": 0.172, "400 K": 0.173, "500 K": 0.174, "600 K": 0.174}}, "notes_on_the_results": {"remarks": ["3 of the 6 melts showed Bragg peaks at first, and ended amorphous only when cooled again, faster."]}, "run_times": ["r²SCAN+rVV10 relaxation, perturbation theory and Allen–Feldman sums in our DFT code (99 atoms): 965 s on 16 vCPUs (AMD EPYC)."]}